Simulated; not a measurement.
{"step": "AlH(CH3CH(CH3)O)* → Al(CH3CH(CH3)O)* + H*", "face": "γ-TiAl(110)", "about": "Part of a network of reactions for the thermal atomic layer deposition of TiAl on itself. The slab was cut from the crystal at rev-vdW-DF2's lattice (a = 2.808, c = 4.064 Å), and is 8.4 Å thick, with its lowest 57% of atoms held and Al outermost. Its indices are those of the usual four-atom cell, whose a is √2 times that one. In rev-vdW-DF2 it had the lowest surface energy, by only 1 to 3%, of 8 endings of 5 low-index faces that aren't polar, each in its smallest cell, at chemical potentials midway between those of the film's equilibria with its two neighbouring solids. In rev-vdW-DF2's tests of this slab with Cl, CO and an adatom, a finer k-mesh than the energies' moved an energy of adsorption by up to 0.02 eV (1.3%), a wider cell (where the site was the same) by 0.02 eV (1.4%), and more held layers by 0.09 eV (6.0%), where the percentages are of those energies' mean size. The film is taken to be this form of the crystal, though it may grow in another, or be amorphous. The clean slab has no moment in rev-vdW-DF2, but r²SCAN+rVV10 has a magnetic state that is 5 meV an atom lower, which isn't used.", "method": "Plane-wave PAW DFT in our DFT code. rev-vdW-DF2 made the structures and vibrations, from starts that learned potentials proposed, and r²SCAN+rVV10, optB88-vdW and RPBE are single points on those structures. optB88-vdW is close kin to rev-vdW-DF2, so their agreement shows little, and RPBE has no dispersion, so it binds large fragments too weakly. A star marks what is adsorbed. Each fragment is alone in its cell on a clean face, where a film that grows is crowded and rough. Energies are electronic, with no zero-point energy unless they say so. The slab is Al48Ti36, with its lowest 48 atoms held, in a cell of 1.37 nm² by 27.5 Å, with a dipole correction. Its k-mesh is 2×2 shifted for structures and 3×3 for energies, which are extrapolated from a Gaussian smearing of 0.2 eV. Each energy had a search for lower electronic states. rev-vdW-DF2's also tested for a magnet, and the other methods have spin only where it found one. Wavenumbers are with the slab held still, so by the reduced mass the stretch of a bond to one of its atoms is too low, by up to about half where that atom is much the lighter. Reactants and products are each at their lowest found, and apart, from runs that aren't among those timed here. Atoms count as bonded within 1.22 times the sum of their covalent radii plus 0.1 Å, and hollows of different stacking aren't told apart.", "search": "The learned potential PET-MAD began 18 scans and 40 guesses with the bonds half made, and refined the lowest, which it also tried at 24 other places. Another learned potential climbed from 32 copies of the lowest tops. DFT tried 4 of the lowest paths, and a lower one may exist. Moves between sites and conformers are taken to be faster than the step. One calculator jumped between all these structures, which is the likely cause of any warning on its trajectory's energy.", "known_errors": ["Against 15 barriers of small molecules on Ru, Rh, Ir and NiAl, derived from measurements (three are those of functionals that match molecular beams, one of them RPBE), the mean absolute error was 0.41 eV (46% of the mean size) in rev-vdW-DF2, 0.50 (55%) in r²SCAN+rVV10, 0.35 (39%) in optB88-vdW and 0.16 (18%) in RPBE. On average rev-vdW-DF2 put the 7 from the gas 0.56 eV (77%) too low, the 5 splittings on the surface 0.29 eV (31%) too low and the 3 recombinations 0.28 eV (22%) too high. In rev-vdW-DF2, 29 differences between them of over 0.2 eV (0.87 on average) were 58% off, and 86% had the right sign. So rev-vdW-DF2 missed our pass mark (0.2 eV and 25%, with differences under 50% off and 85% right in sign). RPBE met it. Trends between faces are barely tested. No measured case had a halogen, a precursor or a large ligand, or was on Mo or a silicide.", "In all 26 whole reactions that were checked against tabulated enthalpies (of metal halides, carbonyls and RuO₄), all four methods put the way from the gaseous precursor to the film too far uphill, by a mean 1.6 to 1.9 eV a molecule (47% to 57% of the mean size). Their spread doesn't show this error, and how it's shared among the steps is unknown.", "A random 162 steps were searched again on PET-MAD alone, about three times as hard and from another seed. In rev-vdW-DF2 its top was over 0.1 eV lower (about 14% of a typical barrier) in 24, and that much higher in 11. Only 10 of the lower ones were converged saddles that lead to the products, and those were at most 0.5 eV lower.", "As a test of the program alone, VASP made r²SCAN+rVV10 single points on the same structures for 1099 steps of smaller fragments without spin. Its barriers differed from our DFT code's by a mean 0.004 eV (0.6% of their mean size), and by at most 0.03."], "outcome": "The top is a saddle that was converged on DFT's forces, with a negative curvature along its mode. DFT relaxations from its two sides gave the structures before and after it. Those could stop at 0.05 eV/Å, so either may be a shelf and no true minimum.", "top_above_the_reactants_eV": {"rev-vdW-DF2": 0.46, "r²SCAN+rVV10": 0.51, "optB88-vdW": 0.53, "RPBE": 0.54, "range": "0.08 eV, 16% of their mean size (0.07 eV without RPBE)"}, "reaction_energy_eV": {"rev-vdW-DF2": -0.03, "r²SCAN+rVV10": -0.08, "optB88-vdW": 0.04, "RPBE": -0.16, "range": "0.20 eV, of values near zero (0.12 eV without RPBE)", "signs": "differ"}, "rates": {"about": "By transition-state theory, at kT/h over the highest in free energy of the top and the two sides, with no tunnelling, diffusion or count of equivalent paths. Where two fragments meet, a constant is per site, and is to be multiplied by both coverages. The adsorbate's atoms vibrate harmonically on a rigid slab, with imaginary modes and those under 50 cm⁻¹ raised to that, which understates the entropy of what is loosely bound.", "°C": [200, 300, 400], "forward": {"rev-vdW-DF2_zero_point_change_to_the_top_eV": -0.04, "rev-vdW-DF2_prefactor_over_the_top_at_300_°C_per_s": "5.6e+12", "log10_rate_constant_per_s": {"rev-vdW-DF2": [8.3, 9.1, 9.7], "r²SCAN+rVV10": [7.8, 8.7, 9.3], "optB88-vdW": [7.6, 8.5, 9.2], "RPBE": [7.4, 8.4, 9.0], "range": [0.9, 0.7, 0.7], "range_without_RPBE": [0.7, 0.6, 0.5]}}, "backward": {"rev-vdW-DF2_zero_point_change_to_the_top_eV": -0.04, "rev-vdW-DF2_prefactor_over_the_top_at_300_°C_per_s": "2.1e+12", "log10_rate_constant_per_s": {"rev-vdW-DF2": [7.5, 8.4, 9.0], "r²SCAN+rVV10": [6.5, 7.6, 8.3], "optB88-vdW": [7.5, 8.4, 9.0], "RPBE": [5.3, 6.6, 7.5], "range": [2.2, 1.8, 1.5], "range_without_RPBE": [1.0, 0.8, 0.7]}}}, "in_rev-vdW-DF2": {"apart": {"AlH(CH3CH(CH3)O)*": "Al to 4 Al and 1 Ti; O to 1 Al", "Al(CH3CH(CH3)O)*": "Al to 4 Al and 1 Ti", "H*": "H to 1 Al and 2 Ti"}, "along_the_path": {"before": {"eV_against_the_top_on_the_structures_mesh": -0.01, "parting_Al1–H13_Å": 1.94, "bonded": "Al to 2 Al and 2 Ti; O to 1 Al; H to 1 Al and 1 Ti"}, "top": {"eV_against_the_top_on_the_structures_mesh": 0.0, "parting_Al1–H13_Å": 2.27, "bonded": "Al to 2 Al and 2 Ti; O to 1 Al; H to 1 Al and 1 Ti"}, "after": {"eV_against_the_top_on_the_structures_mesh": -0.4, "parting_Al1–H13_Å": 3.64, "bonded": "Al to 3 Al and 2 Ti; O to 1 Al; H to 1 Al and 2 Ti"}}, "at_the_top": {"bonds_to_the_slab_Å": {"Al1–Al(s)": [2.52, 2.57], "Al1–Ti(s)": [2.68, 2.73], "O12–Al(s)": [1.98], "H13–Al(s)": [1.85], "H13–Ti(s)": [1.86]}, "own_bonds_Å": {"C2–C6": 1.52, "C6–C8": 1.52, "Al1–O12": 1.83, "C6–O12": 1.46}, "bader_charge_e": -1.6, "bader_charges_e": {"Al1": 0.08, "C2": 0.03, "C6": 0.46, "C8": 0.02, "O12": -1.46}, "work_function_eV": {"clean": 4.29, "with_it": 3.65}, "d_band_centre_of_the_bonded_atoms_when_clean_eV": 1.13, "largest_move_of_a_slab_atom_Å": 0.4, "wavenumbers_cm-1": "208i 32 41 59 105 159 175 199 231 262 273 354 415 499 567 795 824 904 916 926 1086 1131 1153 1253 1314 1322 1352 1368 1426 1429 1442 1448 2842 2927 2939 2993 3006 3014 3020", "structure_Å": "Al1 0.00 0.00 1.03; C2 -3.30 -0.16 3.64; H3 -3.76 0.39 4.47; H4 -2.99 -1.15 4.00; H5 -4.06 -0.30 2.85; C6 -2.10 0.60 3.09; H7 -2.43 1.59 2.71; C8 -0.99 0.79 4.11; H9 -0.62 -0.19 4.46; H10 -1.36 1.36 4.97; H11 -0.15 1.35 3.67; O12 -1.58 -0.14 1.95; H13 -0.66 -2.10 0.49; Ti(s) -0.16 -1.54 -1.21; Ti(s) -0.16 1.23 -1.34; Al(s) 2.35 -0.18 0.14; Al(s) -2.41 -0.11 0.15; Al(s) -2.21 -2.97 -0.02"}}, "run_times": ["a search for a fragment's poses with the learned potential PET-MAD (97 atoms): 777 s on 16 vCPUs (AMD EPYC).", "a search for a step's saddles with the learned potential PET-MAD (97 atoms): 1,270 s on 16 vCPUs (AMD EPYC).", "rev-vdW-DF2 search for a saddle and its ends in our DFT code, with the learned potential PET-MAD choosing the steps, 2 runs (97 atoms): 416 to 1,927 s each on 16 vCPUs (AMD EPYC, Intel Xeon).", "rev-vdW-DF2 relaxation of a slab in our DFT code (84 atoms): 24 s on 16 vCPUs (AMD EPYC).", "rev-vdW-DF2 single point on a slab in our DFT code, with a search for lower electronic states, 3 runs (84 to 97 atoms): 22 to 1,065 s each on 16 vCPUs (AMD EPYC, Intel Xeon).", "r²SCAN+rVV10 single point on a slab in our DFT code, with a search for lower electronic states, 2 runs (84 to 97 atoms): 122 to 599 s each on 16 vCPUs (AMD EPYC, Intel Xeon).", "optB88-vdW single point on a slab in our DFT code, with a search for lower electronic states, 2 runs (84 to 97 atoms): 37 to 47 s each on 16 vCPUs (AMD EPYC).", "RPBE single point on a slab in our DFT code, with a search for lower electronic states, 2 runs (84 to 97 atoms): 27 to 100 s each on 16 vCPUs (AMD EPYC, Intel Xeon).", "searches for saddles and their ends with a learned potential, and not DFT (97 atoms): 23 s on one shared H100.", "rev-vdW-DF2 force constants of an adsorbate by finite differences in our DFT code, 3 runs (97 atoms): 388 to 1,464 s each on 16 vCPUs (AMD EPYC, Intel Xeon)."]}